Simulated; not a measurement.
{"formula": "Sr2Ir3CuGa4", "space_group": "P-4m2", "property": "optical response and colour of a metal", "method": {"name": "r²SCAN", "program": "dft", "known_error": "In our tests on 21 metals, its reflectance near 633 nm missed the measured one by 4 percentage points in the median, but by 19 to 28 in copper, TiN and AuAl₂, and in an earlier test by 38 in VN."}, "notes": ["The spectrum is that of independent particles, without local fields or spin–orbit coupling. The free electrons' damping isn't calculated, but taken as 0.1 eV. The transitions between bands are smeared by 0.1 eV, and their lifetimes, which would smooth peaks and dips, are left out.", "A reflectance is a flat surface's at normal incidence, and the colour is that of its mirror reflection in daylight. They and ε are means over polarisations. The film is free-standing and has that mean ε, and the sunlight is AM1.5G. The sphere is far smaller than the wavelength, and a value for a range is a mean over photon energy.", "The lowest plasmon is taken as the first energy at which ε₁ rises through zero with an ε₂ under 2, or under 5 if that zero is sharp. The strongest peak of energy loss can lie far higher. Over 8 eV ε₁ often grazes zero, so the plasmon can be many eV wide, and another zero could have counted. Its energy hasn't been tested against measurement."], "values": {"unscreened_plasma_energy_of_free_electrons_eV": 4.0, "least_unscreened_plasma_energy_over_polarisations_eV": 3.14, "polarisation_of_plasmon_and_onset": "across c", "lowest_plasmon_eV": 13.24, "interband_onset_eV": null, "reflectance_percent": {"450 nm": 55, "550 nm": 57, "633 nm": 58, "650 nm": 59}, "permittivity_at_633_nm": {"ε1": -5.3, "ε2": 18}, "interband_ε2": {"0.5 eV": 65, "0.75 eV": 55, "1 eV": 44, "1.25 eV": 28, "1.5 eV": 24, "2 eV": 17, "3 eV": 10, "5 eV": 4.8}, "plasmonic_quality_−ε1/ε2_at_633_nm": 0.3, "colour_CIELAB": {"L*": 80, "a*": 1, "b*": 1, "C*": 2}, "sunlight_absorbed_by_an_opaque_piece_percent": 37, "daylight_through_a_10_nm_film_percent": 27, "width_of_hyperbolic_range_eV": 0.0, "absorption_of_a_small_sphere_in_water_um2_per_um3": {"400 to 700 nm": 19, "700 to 1350 nm": 5.2}, "mean_interband_ε2_from_800_to_2500_nm": 41}, "structure": {"cell": {"a": 4.302, "c": 10.248}, "sites": [["Sr", "2g", 0, 0.5, 0.2476], ["Ir", "1a", 0, 0, 0], ["Ir", "2g", 0, 0.5, 0.6299], ["Cu", "1b", 0.5, 0.5, 0], ["Ga", "1c", 0.5, 0.5, 0.5], ["Ga", "1d", 0, 0, 0.5], ["Ga", "2g", 0, 0.5, 0.8765]], "relaxed_in": "r²SCAN", "starting_structure": "a calculated one from the Alexandria database"}, "ground_state": {"method": "r²SCAN", "program": "dft", "energy_above_hull_meV_per_atom": 50, "magnetic_order": "none"}, "notes_on_the_results": {"notes": ["The free electrons' plasma energy is 4.00 eV (4.4 across c and 3.1 along c). The plasmon is given for light polarised across c, where the crystal conducts best. That polarisation's ε₁ first rises through zero at 5.28 eV, but with an ε₂ of 3.8 that is too damped to count as a plasmon. With such a loss a zero counts only if its width is under a fifth of its energy, and this one's width is 2.32 eV. The lowest zero that is sharp, or has little loss, is the plasmon at 13.24 eV. By axis, the lowest plasmons are: none under 8 eV (a zero at 5.28 eV is too damped) across c and 6.05 eV (a zero at 0.47 eV is too damped) along c.", "For light polarised across c, the ε₂ of the transitions between bands is already over 1 at 0.3 eV, the lowest energy that is looked at, so no onset is given. A clear window, in which it stays under 1 just above the plasmon, is looked for only where the plasmon lies under 5 eV.", "At 633 nm, depending on the polarisation, it reflects 58% across c and 60% along c, a contrast of 2 points.", "The absorption of a small sphere of it in water has no strong, clear peak between 0.5 and 5 eV, but rises to 80 μm² per μm³ by 5 eV. The sphere's plasmon needs ε₁ near −3.5 and a small ε₂.", "From 5.28 eV to 6.04 eV, ε₁ is negative for one polarisation and positive for another, and that is the widest of several such stretches. But to count as hyperbolic it has to be larger in size than ε₂ in both, and no such range is 0.05 eV wide. Within that stretch it comes nearest at 5.95 eV, where ε is 0.78 + 4.0i across c and −0.61 + 3.0i along c."]}, "run_times": {"this_property": ["r²SCAN single point with independent-particle optics (10 atoms, 294 k-points, 147-point k-mesh for the optics, 157 bands, k·p interpolation between the k-points): 1.7 min on 4 vCPUs (AMD EPYC)."]}}